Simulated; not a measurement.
{"formula": "Li4UPu3Se8", "space_group": "R-3m", "property": "Bader charges", "method": {"name": "r²SCAN, with Bader's analysis of the density", "program": "our DFT code", "known_error": "In our tests on over 100 crystals, our DFT code's and VASP's mean charges of an element differed by 0.01 e in the median, and by about 0.3 e at most, in perchlorates, where our DFT code's match a calculation with all the electrons."}, "notes": ["A Bader charge is not an oxidation state: in a salt it's usually smaller, and in an alloy it also counts how the atoms share the space.", "Our own script averages the atoms' charges, and gives any maximum of the density on a bond between two like atoms of a non-metal or metalloid to those atoms.", "Electrons between the atoms, as in an electride, count as an atom's unless the density has a maximum there.", "The values leave out spin–orbit coupling.", "The remaining notes are on the crystal's structure and ground state.", "A partly filled 5f shell has several states in r²SCAN, and a calculation can end in one that is up to 0.1 eV per atom above the lowest, with another gap and another ranking of the magnetic orders.", "The ground state's moments on uranium and plutonium are the spins alone, without the orbital moments that spin–orbit coupling brings. The real moments on uranium and plutonium, and their order, may be quite different, or they may vanish.", "r²SCAN puts the filled 5f levels of uranium and plutonium too high and the empty ones too low, which can close a gap, and then makes its magnetic order unreliable.", "r²SCAN can give a metal moments that are too large, or that the real one lacks, and can choose the wrong order."], "caution": "The crystal's structure or ground state is in some doubt; see the notes after the results.", "structure": {"cell": {"a": 8.354, "c": 19.429}, "sites": [["Li", "3a", 0, 0, 0], ["Li", "9e", 0.5, 0, 0], ["U", "3b", 0, 0, 0.5], ["Pu", "9d", 0.5, 0, 0.5], ["Se", "6c", 0, 0, 0.2514], ["Se", "18h", 0.1658, 0.8342, 0.5855]], "relaxed_in": "r²SCAN", "starting_structure": "a calculated one from the Alexandria database"}, "values": {"mean_charges_e": {"Li": 0.91, "U": 1.87, "Pu": 1.7, "Se": -1.32}, "mean_basin_volumes_Å3": {"Li": 4.2, "U": 21.9, "Pu": 21.4, "Se": 36.0}}, "ground_state": {"method": "r²SCAN", "program": "our DFT code", "energy_above_hull_meV_per_atom": 0, "magnetic_order": "ferromagnetic", "kind_of_order_is_decided_in_this_method": false}, "notes_on_the_results": {"notes": ["The remaining notes are on the crystal's structure and ground state.", "The magnetic order is undecided, since the runs disagree on how the lowest states rank.", "Spin–orbit coupling takes the ground state's density of states at the Fermi level from 0.31 to 0.15 per eV per atom."]}, "run_times": {"this_property": ["Our DFT code, r²SCAN single point with Bader charges (16 atoms, 676 k-points, spin-polarised): 6.0 min on 16 vCPUs (Intel Xeon)."]}}